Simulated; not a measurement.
{"formula": "PuHBr2", "space_group": "R3m", "property": "magnetic ground state among collinear orders", "method": {"name": "r²SCAN+rVV10", "program": "dft", "known_error": "On compounds of Ce, Yb and the actinides in our tests, it told rightly whether a magnet has a net moment or is an antiferromagnet in 29 of 41, and gave moments to 30 of 43 that have no magnetic order."}, "notes": ["The moments are spins alone, and a site's is that within a sphere whose radius is about 0.4 of its atom's shortest bond.", "A partly filled 5f shell has several states in r²SCAN, and a calculation can end in one that is up to 0.1 eV per atom above the lowest, with another gap and another ranking of the magnetic orders.", "The moments on plutonium are the spins alone, without the orbital moment, which opposes the spin and is usually as large or larger. The real moments on plutonium, and their order, may be quite different, or they may vanish. With five 5f electrons plutonium's real moment is about 1 μB at most, and with six it is zero, so a larger spin here doesn't mean a larger real moment.", "r²SCAN puts the filled 5f levels of plutonium too high and the empty ones too low, so the real gap may be much wider than r²SCAN's, as it was by 1.5 to 2 eV in our tests of three dioxides. Spin–orbit coupling, which is left out, splits the 5f bands of plutonium, and may change the band gap markedly.", "The nearest spins form triangles, whose three spins can't all be opposed. So a non-collinear order, which this search leaves out, may be lower."], "caution": "Some of these results are doubtful; see the notes after them.", "values": {"magnetic_order": "ferrimagnetic", "kind_of_order_is_decided_in_this_method": true, "net_moment_μB_per_formula_unit": 0.0, "site_moments_μB": {"Pu": [4.31, -4.31]}, "list_of_orders": [{"order": "the ground state's order (spins opposed in 2/3 of the Pu–Pu pairs at 3.93 Å, 1/3 at 6.81 Å and 1/3 at 7.36 Å)", "energy_meV_per_magnetic_atom": -0.5}, {"order": "parallel spins", "energy_meV_per_magnetic_atom": 0}, {"order": "spins opposed in none of the Pu–Pu pairs at 3.93 Å, none at 6.81 Å and half at 7.36 Å", "energy_meV_per_magnetic_atom": 0.1}, {"order": "spins opposed in none of the Pu–Pu pairs at 3.93 Å, none at 6.81 Å and all at 7.36 Å", "energy_meV_per_magnetic_atom": 0.3}]}, "structure": {"cell": {"a": 3.936, "c": 20.999}, "sites": [["Pu", "3a", 0, 0, 0], ["H", "3a", 0, 0, 0.3332], ["Br", "3a", 0, 0, 0.5744], ["Br", "3a", 0, 0, 0.7589]], "relaxed_in": "r²SCAN+rVV10", "starting_structure": "a calculated one from the Alexandria database"}, "ground_state": {"method": "r²SCAN+rVV10", "program": "dft", "energy_above_hull_meV_per_atom": 0}, "notes_on_the_results": {"notes": ["By their coarse meshes of k-points, the list's energies can be several meV off.", "The crystal's relaxation began in space group Cm with 4 atoms in the primitive cell, and ended within 0.03 Å of the higher symmetry of space group R3m.", "Its opposed Pu moments are equal, as in an antiferromagnet, and it counts as ferrimagnetic only because the cell that was calculated lacks the symmetry that relates their sites in the structure that is given. Spins are opposed in 2/3 of the Pu–Pu pairs at 3.94 Å.", "This is the lowest state found from six collinear starts. The list's distances and energies, per Pu, are from rougher runs with fewer k-points, on the structure relaxed from parallel spins. With the two compared states relaxed and with the full k-points, this state lies 1.7 meV per Pu below parallel spins. The list leaves out further states, from +38 up.", "In its magnetic order, a distortion shifts atoms by up to 0.05 Å, which is averaged out in the structure that is given. Before that averaging, Pu has 3 H (1 at 2.25, 1 at 2.27 and 1 at 2.29 Å).", "Its bands and formation energy have no values with spin–orbit coupling, since the further runs for that didn't find the crystal's gap again, even without the coupling.", "The sizes of their spin moments in μB with the coupling, and in brackets without it, are: Pu 4.13 (4.31)."]}}